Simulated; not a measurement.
{"formula": "ZnScF5", "space_group": "C2/c", "property": "Bader charges", "method": {"name": "r²SCAN, with Bader's analysis of the density", "program": "our DFT code", "known_error": "In our tests on over 100 crystals, our DFT code's and VASP's mean charges of an element differed by 0.01 e in the median, and by about 0.3 e at most, in perchlorates, where our DFT code's match a calculation with all the electrons."}, "notes": ["A Bader charge is not an oxidation state: in a salt it's usually smaller, and in an alloy it also counts how the atoms share the space.", "Our own script averages the atoms' charges, and gives any maximum of the density on a bond between two like atoms of a non-metal or metalloid to those atoms.", "The remaining notes are on the crystal's structure and ground state.", "The gap of a halide in r²SCAN is typically 25 to 35% too narrow, by our tests."], "caution": "The crystal's structure or ground state is in some doubt; see the notes after the results.", "values": {"mean_charges_e": {"Zn": 1.55, "Sc": 2.27, "F": -0.76}, "mean_basin_volumes_Å3": {"Zn": 9.3, "Sc": 8.2, "F": 15.3}}, "structure": {"cell": {"a": 8.631, "b": 6.318, "c": 7.727, "beta": 117.02}, "sites": [["Zn", "4e", 0, 0.5181, 0.25], ["Sc", "4a", 0, 0, 0], ["F", "4e", 0, 0.8875, 0.25], ["F", "8f", 0.0319, 0.3033, 0.4527], ["F", "8f", 0.2448, 0.445, 0.8562]], "relaxed_in": "r²SCAN", "starting_structure": "a calculated one from the Alexandria database"}, "ground_state": {"method": "r²SCAN", "program": "our DFT code", "energy_above_hull_meV_per_atom": 63, "magnetic_order": "none"}, "notes_on_the_results": {"notes": ["The remaining notes are on the crystal's structure and ground state.", "The crystal's relaxation moved far from the starting structure."]}, "run_times": {"this_property": ["Our DFT code, r²SCAN single point with Bader charges (14 atoms, 245 k-points): 7 s on 16 vCPUs (AMD EPYC)."]}}